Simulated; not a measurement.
{"formula": "Y3SeBr4Cl3", "space_group": "P3m1", "property": "effective masses", "method": {"name": "r²SCAN+rVV10 without spin–orbit coupling or phonons, as the bare bands' conductivity masses, averaged over each edge's carriers at 300 K", "program": "The DFT code and BoltzTraP2 26.3.1", "known_error": "We have no test on bands as narrow as its holes', whose masses depend strongly on the functional, and whose real carriers often hop as small polarons, while in our tests the electrons' masses of 12 semiconductors were 8% off HSE06's."}, "notes": ["A carrier's mass is the harmonic mean over directions.", "The distance to the next band is the least at one k-point, among the states within 0.1 eV of the edge.", "Coordinates of k are in the reciprocal axes of the conventional cell.", "The remaining notes are on the crystal's structure and ground state.", "The gap of a halide in r²SCAN+rVV10 is typically 25 to 35% too narrow, by our tests."], "structure": {"cell": {"a": 8.092, "c": 6.175}, "sites": [["Y", "3d", 0.1593, 0.8407, 0], ["Se", "1a", 0, 0, 0.2587], ["Br", "1b", "1/3", "2/3", 0.7343], ["Br", "3d", 0.4981, 0.5019, 0.2404], ["Cl", "3d", 0.8441, 0.1559, 0.7622]], "relaxed_in": "r²SCAN+rVV10", "starting_structure": "a calculated one from the Open Quantum Materials Database"}, "values": {"electron_mass_mₑ": 1.3, "electron_masses_by_direction_mₑ": {"in the ab plane": 0.97, "along c": 5.0}, "electron_density_of_states_mass_mₑ": 2.4, "effective_density_of_conduction_states_at_300_K_per_cm3": 9.5e+19, "conduction_bottom_at": "Γ", "distance_to_the_next_conduction_band_eV": 0.0, "hole_mass_mₑ": 6.0, "hole_masses_by_direction_mₑ": {"in the ab plane": 19, "along c": 2.5}, "hole_density_of_states_mass_mₑ": 7.9, "effective_density_of_valence_states_at_300_K_per_cm3": 5.6e+20, "valence_top_at": "near k = (0.13, 0.07, 0)", "distance_to_the_next_valence_band_eV": 0.05}, "ground_state": {"method": "r²SCAN+rVV10", "program": "dft", "energy_above_hull_meV_per_atom": 45, "magnetic_order": "none"}, "notes_on_the_results": {"notes": ["Two bands meet at the conduction bottom, to within 5 meV."]}, "run_times": {"this_property": ["r²SCAN+rVV10 single point with band energies, 2 runs (11 atoms, 36 k-points): 17 s (bands at 1 k-point) and 26 s (bands at 26 k-points) on 4 vCPUs (Intel Xeon).", "r²SCAN+rVV10 single point with band energies, 4 runs (11 atoms, 36 k-points): from 9 s (bands at 174 k-points) to 31 s (bands at 320 k-points) on 16 vCPUs, summing to 79 s.", "BoltzTraP2, band interpolation and Boltzmann transport (11 atoms, 6 bands, 325 irreducible k-points): 4 s on 4 vCPUs (AMD EPYC).", "Together these used 24 vCPU-minutes."]}}